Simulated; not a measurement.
{"series": "Responses to fields and strains: GaN with 4 X on cation sites and 4 Hf on cation sites, in a cell of 48 formula units, as a film at -2% strain", "what_changes": "the element X", "about": "These values are gathered from the members' own records, and the series may have further members that aren't given here. A pair of members is compared in the methods that have both. The methods disagree on it if two put it in opposite orders, each by more than any stated margin, and it's otherwise too close to tell if one is within that margin. Signs are counted likewise. A percentage is null where the mean size is within the margin. Agreement between methods doesn't show that they're right.", "quantities": [{"quantity": "the wurtzite phase's static permittivity along c", "methods_and_checks": ["DFT, for one domain at 0 K, from structures that the learned potential PET-MAD proposed. Each functional has its own relaxations. Against measurements, the static permittivity of stress-free cells in r²SCAN+rVV10 had errors of +0 to +1% (2 values) in GaN."], "members": [{"member": "Mg", "r²SCAN+rVV10": 11.25, "r²SCAN": 11.33, "PBEsol": 11.96, "LDA": 11.54}, {"member": "Ca", "r²SCAN+rVV10": 11.83, "r²SCAN": 11.96, "PBEsol": 12.59, "LDA": 12.12}, {"member": "Zn", "r²SCAN+rVV10": 11.6, "r²SCAN": 11.7, "PBEsol": 12.29, "LDA": 11.81}], "agreement": {"margin": 0.05, "all methods": {"on_each_member's_sign": {"agree": 3, "disagree": 0}, "on_each_pair's_order": {"agree": 3, "disagree": 0}}, "r²SCAN against r²SCAN+rVV10": {"on_each_member's_sign": {"agree": 3, "disagree": 0}, "on_each_pair's_order": {"agree": 3, "disagree": 0}, "mean_difference": 0.103, "mean_absolute_difference_as_percent_of_the_mean_size": 0.9, "mean_absolute_difference_in_changes_between_members_as_percent_of_their_mean_size": 8.6}, "PBEsol against r²SCAN+rVV10": {"on_each_member's_sign": {"agree": 3, "disagree": 0}, "on_each_pair's_order": {"agree": 3, "disagree": 0}, "mean_difference": 0.72, "mean_absolute_difference_as_percent_of_the_mean_size": 6.2, "mean_absolute_difference_in_changes_between_members_as_percent_of_their_mean_size": 12.1}, "LDA against r²SCAN+rVV10": {"on_each_member's_sign": {"agree": 3, "disagree": 0}, "on_each_pair's_order": {"agree": 3, "disagree": 0}, "mean_difference": 0.263, "mean_absolute_difference_as_percent_of_the_mean_size": 2.3, "mean_absolute_difference_in_changes_between_members_as_percent_of_their_mean_size": 13.8}}}, {"quantity": "the wurtzite phase's e33, in C/m²", "methods_and_checks": ["DFT, for one domain at 0 K, from structures that the learned potential PET-MAD proposed. Each functional has its own relaxations. This quantity wasn't checked against measurements in GaN."], "members": [{"member": "Mg", "r²SCAN+rVV10": 0.88, "r²SCAN": 0.81, "PBEsol": 0.85, "LDA": 0.93}, {"member": "Ca", "r²SCAN+rVV10": 0.74, "r²SCAN": 0.68, "PBEsol": 0.71, "LDA": 0.78}, {"member": "Zn", "r²SCAN+rVV10": 0.8, "r²SCAN": 0.72, "PBEsol": 0.75, "LDA": 0.82}], "agreement": {"margin": 0.015, "all methods": {"on_each_member's_sign": {"agree": 3, "disagree": 0}, "on_each_pair's_order": {"agree": 3, "disagree": 0}}, "r²SCAN against r²SCAN+rVV10": {"on_each_member's_sign": {"agree": 3, "disagree": 0}, "on_each_pair's_order": {"agree": 3, "disagree": 0}, "mean_difference": -0.07, "mean_absolute_difference_as_percent_of_the_mean_size": 8.7, "mean_absolute_difference_in_changes_between_members_as_percent_of_their_mean_size": 14.3}, "PBEsol against r²SCAN+rVV10": {"on_each_member's_sign": {"agree": 3, "disagree": 0}, "on_each_pair's_order": {"agree": 3, "disagree": 0}, "mean_difference": -0.0367, "mean_absolute_difference_as_percent_of_the_mean_size": 4.5, "mean_absolute_difference_in_changes_between_members_as_percent_of_their_mean_size": 14.3}, "LDA against r²SCAN+rVV10": {"on_each_member's_sign": {"agree": 3, "disagree": 0}, "on_each_pair's_order": {"agree": 3, "disagree": 0}, "mean_difference": 0.0367, "mean_absolute_difference_as_percent_of_the_mean_size": 4.5, "mean_absolute_difference_in_changes_between_members_as_percent_of_their_mean_size": 21.4}}}, {"quantity": "the wurtzite phase's d33 with its plane clamped, in pm/V", "methods_and_checks": ["DFT, for one domain at 0 K, from structures that the learned potential PET-MAD proposed. Each functional has its own relaxations. This quantity wasn't checked against measurements in GaN."], "members": [{"member": "Mg", "r²SCAN+rVV10": 2.42, "r²SCAN": 2.24, "PBEsol": 2.48, "LDA": 2.54}, {"member": "Ca", "r²SCAN+rVV10": 2.19, "r²SCAN": 2.03, "PBEsol": 2.23, "LDA": 2.28}, {"member": "Zn", "r²SCAN+rVV10": 2.11, "r²SCAN": 1.93, "PBEsol": 2.07, "LDA": 2.12}], "agreement": {"margin": 0.05, "all methods": {"on_each_member's_sign": {"agree": 3, "disagree": 0}, "on_each_pair's_order": {"agree": 3, "disagree": 0}}, "r²SCAN against r²SCAN+rVV10": {"on_each_member's_sign": {"agree": 3, "disagree": 0}, "on_each_pair's_order": {"agree": 3, "disagree": 0}, "mean_difference": -0.173, "mean_absolute_difference_as_percent_of_the_mean_size": 7.7, "mean_absolute_difference_in_changes_between_members_as_percent_of_their_mean_size": 6.5}, "PBEsol against r²SCAN+rVV10": {"on_each_member's_sign": {"agree": 3, "disagree": 0}, "on_each_pair's_order": {"agree": 3, "disagree": 0}, "mean_difference": 0.02, "mean_absolute_difference_as_percent_of_the_mean_size": 2.1, "mean_absolute_difference_in_changes_between_members_as_percent_of_their_mean_size": 32.3}, "LDA against r²SCAN+rVV10": {"on_each_member's_sign": {"agree": 3, "disagree": 0}, "on_each_pair's_order": {"agree": 3, "disagree": 0}, "mean_difference": 0.0733, "mean_absolute_difference_as_percent_of_the_mean_size": 3.3, "mean_absolute_difference_in_changes_between_members_as_percent_of_their_mean_size": 35.5}}}, {"quantity": "the wurtzite phase's thickness coupling kt², in %", "methods_and_checks": ["DFT, for one domain at 0 K, from structures that the learned potential PET-MAD proposed. Each functional has its own relaxations. This quantity wasn't checked against measurements in GaN."], "members": [{"member": "Mg", "r²SCAN+rVV10": 2.1, "r²SCAN": 1.8, "PBEsol": 2.0, "LDA": 2.3}, {"member": "Ca", "r²SCAN+rVV10": 1.5, "r²SCAN": 1.3, "PBEsol": 1.4, "LDA": 1.6}, {"member": "Zn", "r²SCAN+rVV10": 1.6, "r²SCAN": 1.3, "PBEsol": 1.4, "LDA": 1.6}], "agreement": {"margin": 0.15, "all methods": {"on_each_member's_sign": {"agree": 3, "disagree": 0}, "on_each_pair's_order": {"agree": 2, "disagree": 0, "too_close_to_tell": 1}}, "r²SCAN against r²SCAN+rVV10": {"on_each_member's_sign": {"agree": 3, "disagree": 0}, "on_each_pair's_order": {"agree": 2, "disagree": 0, "too_close_to_tell": 1}, "mean_difference": -0.267, "mean_absolute_difference_as_percent_of_the_mean_size": 15.4, "mean_absolute_difference_in_changes_between_members_as_percent_of_their_mean_size": 16.7}, "PBEsol against r²SCAN+rVV10": {"on_each_member's_sign": {"agree": 3, "disagree": 0}, "on_each_pair's_order": {"agree": 2, "disagree": 0, "too_close_to_tell": 1}, "mean_difference": -0.133, "mean_absolute_difference_as_percent_of_the_mean_size": 7.7, "mean_absolute_difference_in_changes_between_members_as_percent_of_their_mean_size": 16.7}, "LDA against r²SCAN+rVV10": {"on_each_member's_sign": {"agree": 3, "disagree": 0}, "on_each_pair's_order": {"agree": 2, "disagree": 0, "too_close_to_tell": 1}, "mean_difference": 0.1, "mean_absolute_difference_as_percent_of_the_mean_size": 5.8, "mean_absolute_difference_in_changes_between_members_as_percent_of_their_mean_size": 33.3}}}, {"quantity": "the wurtzite phase's C33, in GPa", "methods_and_checks": ["DFT, for one domain at 0 K, from structures that the learned potential PET-MAD proposed. Each functional has its own relaxations. Against measurements, the stiffness of stress-free cells in r²SCAN+rVV10 had errors of −2 to +5% (5 values) in GaN."], "members": [{"member": "Mg", "r²SCAN+rVV10": 365.0, "r²SCAN": 361.0, "PBEsol": 344.0, "LDA": 367.0}, {"member": "Ca", "r²SCAN+rVV10": 338.0, "r²SCAN": 335.0, "PBEsol": 320.0, "LDA": 341.0}, {"member": "Zn", "r²SCAN+rVV10": 379.0, "r²SCAN": 375.0, "PBEsol": 360.0, "LDA": 385.0}], "agreement": {"margin": 1.5, "all methods": {"on_each_member's_sign": {"agree": 3, "disagree": 0}, "on_each_pair's_order": {"agree": 3, "disagree": 0}}, "r²SCAN against r²SCAN+rVV10": {"on_each_member's_sign": {"agree": 3, "disagree": 0}, "on_each_pair's_order": {"agree": 3, "disagree": 0}, "mean_difference": -3.67, "mean_absolute_difference_as_percent_of_the_mean_size": 1.0, "mean_absolute_difference_in_changes_between_members_as_percent_of_their_mean_size": 2.4}, "PBEsol against r²SCAN+rVV10": {"on_each_member's_sign": {"agree": 3, "disagree": 0}, "on_each_pair's_order": {"agree": 3, "disagree": 0}, "mean_difference": -19.3, "mean_absolute_difference_as_percent_of_the_mean_size": 5.4, "mean_absolute_difference_in_changes_between_members_as_percent_of_their_mean_size": 7.3}, "LDA against r²SCAN+rVV10": {"on_each_member's_sign": {"agree": 3, "disagree": 0}, "on_each_pair's_order": {"agree": 3, "disagree": 0}, "mean_difference": 3.67, "mean_absolute_difference_as_percent_of_the_mean_size": 1.0, "mean_absolute_difference_in_changes_between_members_as_percent_of_their_mean_size": 9.8}}}]}